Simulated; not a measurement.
{"formula": "CaAgScTe3", "space_group": "C2/m", "property": "effective masses", "method": {"name": "r²SCAN+rVV10 without spin–orbit coupling or phonons, as the bare bands' conductivity masses, averaged over each edge's carriers at 300 K", "program": "The DFT code and BoltzTraP2 26.3.1"}, "notes": ["A carrier's mass is the harmonic mean over directions.", "The distance to the next band is the least at one k-point, among the states within 0.1 eV of the edge.", "Spin–orbit coupling on its heavy atoms can change the masses markedly.", "Coordinates of k are in the reciprocal axes of the conventional cell.", "The remaining notes are on the crystal's structure and ground state.", "r²SCAN+rVV10 puts Cu's and Ag's filled d levels too high, so such a compound's gap is typically 0.6 to 1.1 eV too narrow, and can close.", "With spin–orbit coupling a gap in r²SCAN+rVV10 is usually too narrow, so it needn't be nearer the real one than the gap without."], "caution": "Some of these results are doubtful; see the notes after them.", "structure": {"cell": {"a": 18.925, "b": 4.193, "c": 8.724, "beta": 102.19}, "sites": [["Ag", "4i", 0.0408, 0, 0.7135], ["Ca", "4i", 0.3717, 0, 0.9283], ["Sc", "4i", 0.3357, 0, 0.4117], ["Te", "2a", 0, 0, 0], ["Te", "2d", 0, 0.5, 0.5], ["Te", "4i", 0.1748, 0, 0.3601], ["Te", "4i", 0.1883, 0, 0.8333]], "relaxed_in": "r²SCAN+rVV10", "starting_structure": "a calculated one from the Open Quantum Materials Database"}, "values": {"electron_mass_mₑ": 0.46, "electron_masses_by_direction_mₑ": {"along c": 0.35, "along b": 0.36, "normal to the bc plane": 1.2}, "electron_density_of_states_mass_mₑ": 0.5, "effective_density_of_conduction_states_at_300_K_per_cm3": 9e+18, "conduction_bottom_at": "zone-boundary point k = (1, 0, 0)", "distance_to_the_next_conduction_band_eV": 0.43, "hole_mass_mₑ": 0.34, "hole_masses_by_direction_mₑ": {"along b": 0.14, "at 13° from c": 0.82, "at 13° from the normal to the bc plane": 1.5}, "hole_density_of_states_mass_mₑ": 0.51, "effective_density_of_valence_states_at_300_K_per_cm3": 9.2e+18, "valence_top_at": "Γ", "distance_to_the_next_valence_band_eV": 0.27}, "ground_state": {"method": "r²SCAN+rVV10", "program": "dft", "energy_above_hull_meV_per_atom": 63, "magnetic_order": "none"}, "notes_on_the_results": {"notes": ["The gap of these bands, 0.31 eV, is well under HSE06's with spin–orbit coupling, 0.57, so a light band's mass is probably too light."], "on_the_method": {"known_error": "These bands' gap is far from HSE06's, which our tests don't cover, and a light band's mass can then be off by a factor of two or more."}}, "run_times": {"this_property": ["r²SCAN+rVV10 single point with band energies, 6 runs (12 atoms, 80 k-points): from 7 s (bands at 50 k-points) to 31 s (bands at 258 k-points) on 16 vCPUs, summing to 2.0 min.", "BoltzTraP2, band interpolation and Boltzmann transport (12 atoms, 4 bands, 668 irreducible k-points): 26 s on 4 vCPUs (AMD EPYC).", "Together these used 33 vCPU-minutes."]}}